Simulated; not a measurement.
{"formula": "La12ScIn3", "space_group": "P4/mmm", "property": "Bader charges", "method": {"name": "r²SCAN, with Bader's analysis of the density", "program": "our DFT code", "known_error": "In our tests on over 100 crystals, our DFT code's and VASP's mean charges of an element differed by 0.01 e in the median, and by about 0.3 e at most, in perchlorates, where our DFT code's match a calculation with all the electrons."}, "notes": ["Sites are numbered by element in the order of the structure's list, and are given only where an element's atoms differ by 0.05 e or more.", "A Bader charge is not an oxidation state: in a salt it's usually smaller, and in an alloy it also counts how the atoms share the space.", "Our own script averages the atoms' charges, and gives any maximum of the density on a bond between two like atoms of a non-metal or metalloid to those atoms.", "The remaining notes are on the crystal's structure and ground state.", "r²SCAN can give a metal moments that are too large, or that the real one lacks, and can choose the wrong order."], "caution": "Some of these results are doubtful; see the notes after them.", "structure": {"cell": {"a": 5.099, "c": 20.455}, "sites": [["La", "1a", 0, 0, 0], ["La", "1b", 0, 0, 0.5], ["La", "2g", 0, 0, 0.2513], ["La", "4i", 0, 0.5, 0.1274], ["La", "4i", 0, 0.5, 0.376], ["Sc", "1c", 0.5, 0.5, 0], ["In", "1d", 0.5, 0.5, 0.5], ["In", "2h", 0.5, 0.5, 0.2535]], "relaxed_in": "r²SCAN", "starting_structure": "a calculated one from the Alexandria database"}, "values": {"mean_charges_e": null}, "ground_state": {"method": "r²SCAN", "program": "our DFT code", "energy_above_hull_meV_per_atom": 22, "magnetic_order": "ferrimagnetic"}, "notes_on_the_results": {"notes": ["A run for this analysis departs from the ground state's: a moment differs by 0.29 μB. So one of the two isn't converged, or they are in different states. For that reason its figures, which follow, don't count as the crystal's values.", "Bader charges, in e, as each element's mean: La +0.43, Sc −0.05 and In −1.70.", "Where an element's atoms differ, their charges by site are: La1 +0.00, La2 +0.57, La3 +0.53, La4 +0.29, La5 +0.58, In1 −1.74 and In2 −1.67.", "The atoms' regions have mean volumes, in Å³, of: La 31.6, Sc 29.5 and In 41.0."]}, "run_times": {"this_property": ["Our DFT code, r²SCAN single point with Bader charges, 2 runs (32 atoms, 243 k-points, spin-polarised): 10 to 22 min each on 16 vCPUs (AMD EPYC)."]}}